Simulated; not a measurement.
{"formula": "HoCuPb", "space_group": "P6_3mc", "property": "Seebeck coefficient against doping and temperature", "of": {"carriers": "electrons"}, "method": {"name": "Boltzmann equation at a constant relaxation time, on HSE06's bands without spin–orbit coupling, as our own script fitted them to its levels and r²SCAN's", "program": "Our DFT code and BoltzTraP2 26.3.1", "known_error": "In our tests on five undoped semimetals at 300 K, it had the wrong sign in two, and missed the measured coefficients by 8 to 79 μV/K, while it gave another, Fe₂VAl, a false gap of about 1 eV. In later tests with our DFT code on ScAs and WSi₂, whose bands overlap by over 1 eV, it had the right signs, and missed their small coefficients by up to 7 μV/K. Our only test on a doped crystal whose bands overlap by over 0.1 eV in r²SCAN was Cu₃SbSe₄, which is really a semiconductor, and there it missed measured coefficients by up to 370 μV/K. Those tests were with spin–orbit coupling."}, "notes": ["Each mass is that of one parabolic band with as many electrons and the same conductivity or Seebeck coefficient. Those are of the electrons alone, and count the undoped crystal's own among them.", "The values without an axis are for grains of all orientations side by side.", "While one sign of carrier conducts, the coefficient depends on how the relaxation time changes with energy, and not on its length. The second set of values has scattering in proportion to the density of states, which in doped crystals missed measurements by more, nearly always falling short, and sometimes had the wrong sign. Among undoped semimetals it had the measured sign in CoSi, NbP, NbAs, TaAs and ScAs, but on r²SCAN's bands not in Fe₂VAl.", "Doping only moves the Fermi level in the static crystal's bands, which is crude at 10²¹ per cm³. Phonon drag and polarons are left out, and whether the crystal can be so doped or so heated isn't calculated.", "The remaining notes are on the crystal's structure and ground state.", "A real form can lie above another if it is made at high pressure or temperature. DFT can also misrank two forms, as r²SCAN puts rutile above anatase, and hcp Co above bcc.", "Ho is calculated as trivalent, with its 4f electrons held in the core, so their moment and levels are left out. Its PAW file is pslibrary's, regenerated with an added f projector that was set by agreement with VASP.", "The ground state's values with spin–orbit coupling are our DFT code's without it, plus the changes that VASP finds in r²SCAN, since our DFT code can't add it with our PAW files that hold 4f electrons in the core."], "caution": "Some of these results are doubtful; see the notes after them.", "values": {"net_doping_per_cm3": [1e+18, 1e+19, 1e+20, 1e+21], "seebeck_coefficient_microvolt_per_K": {"300 K": [-10, -10, -10, -11], "600 K": [-19, -19, -20, -21], "900 K": [-26, -26, -27, -30]}, "seebeck_coefficient_with_scattering_by_density_of_states_microvolt_per_K": {"300 K": [7, 7, 7, 8], "600 K": [18, 17, 17, 16], "900 K": [25, 25, 25, 24]}, "seebeck_coefficient_by_axis_microvolt_per_K": {"a": {"300 K": [-10, -10, -10, -10], "600 K": [-19, -19, -19, -19], "900 K": [-26, -26, -27, -26]}, "c": {"300 K": [-11, -11, -11, -15], "600 K": [-21, -21, -22, -32], "900 K": [-28, -28, -31, -48]}}, "conductivity_over_relaxation_time_1e18_per_ohm_m_s": {"300 K": [110, 110, 110, 140], "600 K": [110, 110, 110, 140], "900 K": [110, 110, 110, 130]}, "conductivity_over_relaxation_time_by_axis_1e18_per_ohm_m_s": {"a": {"300 K": [130, 130, 140, 170], "600 K": [130, 130, 140, 170], "900 K": [130, 130, 140, 170]}, "c": {"300 K": [49, 50, 51, 68], "600 K": [50, 50, 52, 68], "900 K": [51, 52, 53, 70]}}, "undoped_seebeck_coefficient_microvolt_per_K": {"300 K": -10, "600 K": -19, "900 K": -26}, "undoped_seebeck_coefficient_with_scattering_by_density_of_states_microvolt_per_K": {"300 K": 7, "600 K": 18, "900 K": 25}, "undoped_seebeck_coefficient_by_axis_microvolt_per_K": {"a": {"300 K": -10, "600 K": -19, "900 K": -26}, "c": {"300 K": -11, "600 K": -21, "900 K": -28}}, "undoped_conductivity_over_relaxation_time_1e18_per_ohm_m_s": {"300 K": 110, "600 K": 110, "900 K": 110}, "undoped_conductivity_over_relaxation_time_by_axis_1e18_per_ohm_m_s": {"a": {"300 K": 130, "600 K": 130, "900 K": 130}, "c": {"300 K": 49, "600 K": 50, "900 K": 51}}, "undoped_carriers_of_each_sign_per_cm3": {"300 K": 4.7e+20, "600 K": 4.9e+20, "900 K": 5.2e+20}, "fermi_level_above_the_conduction_band_bottom_eV": {"300 K": [0.24, 0.24, 0.26, 0.41], "600 K": [0.23, 0.23, 0.25, 0.4], "900 K": [0.21, 0.22, 0.24, 0.39]}, "conductivity_mass_in_electron_masses": {"300 K": [0.32, 0.32, 0.33, 0.41], "600 K": [0.33, 0.33, 0.34, 0.42], "900 K": [0.36, 0.36, 0.37, 0.44]}, "seebeck_mass_in_electron_masses": {"300 K": [0.84, 0.84, 0.85, 0.92], "600 K": [0.86, 0.86, 0.87, 0.94], "900 K": [0.89, 0.89, 0.9, 0.96]}, "highest_power_factor_over_relaxation_time_1e10_W_per_m_K2_s": {"300 K": 1.5, "600 K": 6.0, "900 K": 12}, "doping_at_that_power_factor_per_cm3": {"300 K": 1e+21, "600 K": 1e+21, "900 K": 1e+21}, "seebeck_coefficient_at_that_power_factor_microvolt_per_K": {"300 K": -11, "600 K": -21, "900 K": -30}, "overlap_of_these_bands_eV": 1.17}, "structure": {"cell": {"a": 4.555, "c": 7.335}, "sites": [["Ho", "2a", 0, 0, 0], ["Cu", "2b", "1/3", "2/3", 0.1677], ["Pb", "2b", "1/3", "2/3", 0.7696]], "relaxed_in": "r²SCAN", "starting_structure": "a calculated one from the Materials Project"}, "ground_state": {"method": "r²SCAN", "program": "our DFT code", "energy_above_hull_meV_per_atom": 28, "magnetic_order_without_4f_moments": "none"}, "notes_on_the_results": {"notes": ["The bands are r²SCAN's, corrected by a fit to HSE06's own levels at 58 k-points. Near the edges the fit misses a point that is left out of it by about 7 meV, on average.", "The bands have an overlap of 1.17 eV, against an overlap of 0.98 eV in r²SCAN. A narrow gap or an overlap can change much with the method, and these results with it. The 4f electrons of Ho are held in the core. That leaves out their moments, which would scatter the carriers, and their levels, which may lie in the gap and trap them.", "Within 0.3 eV of their bottom, the conduction bands have minima at M (3 valleys). Valleys with a barrier of under 15 meV between them count as one.", "These bands leave out spin–orbit coupling, which our DFT code can't give with the PAW files that we made to hold 4f in the core. It would change the coefficient wherever it splits or moves a band's edge. In VASP's r²SCAN, the bands have an overlap of 0.99 eV with it, and an overlap of 0.99 eV without.", "BoltzTraP2 interpolated the bands from 669 k-points that symmetry leaves distinct, and misses further points in and around the overlap by about 3 meV.", "If the real crystal has a gap, even HSE06 may leave it too narrow or closed, since the structure was relaxed without one, which can move the bonds that set it.", "The undoped crystal's own electrons and holes change the coefficient by 10 μV/K or more up to 10²¹ per cm³ at 300 K, up to 10²¹ at 600 K and up to 10²¹ at 900 K, and the second set's often at heavier doping and lower temperature too. Those values hang on the overlap, and on giving electrons and holes the same relaxation time.", "The undoped values hang on the overlap, and the coefficient above all on the assumption that electrons and holes have the same relaxation time. At 300, 600 and 900 K the two sets disagree even in its sign, so the bands alone don't settle it.", "The highest power factor is sought among the dopings of 10¹⁷ to 10²¹ per cm³ that give the coefficient the carriers' own sign, and leave the Fermi level within 0.5 eV of the overlap. At 300, 600 and 900 K it is still rising at one of those limits. At 300, 600 and 900 K its coefficient is under 100 μV/K in size, so the carriers' own conduction of heat would leave a poor thermoelectric.", "The remaining notes are on the crystal's structure and ground state.", "The crystal lies 28 meV per atom above another structure of this formula, one built by analogy with a form of HoAuPb, in space group F-43m."]}, "run_times": {"this_property": ["Our DFT code, r²SCAN single point with band energies, 6 runs (6 atoms, 486 k-points): from 11 s (bands at 10 k-points) to 28 s (bands at 242 k-points) on 4 vCPUs (AMD EPYC), summing to 1.9 min.", "Gaussian-process model of a hybrid's correction to the bands, 3 runs: 1 s each on 4 vCPUs (Intel Xeon), summing to 3 s.", "Our DFT code, HSE06 single point with band energies, 2 runs (6 atoms, 75 k-points, light settings): 2.4 min (bands at 20 k-points) and 4.2 min (bands at 28 k-points) on 16 vCPUs (AMD EPYC).", "BoltzTraP2, band interpolation and Boltzmann transport (6 atoms, 11 bands, 669 irreducible k-points): 28 s on 4 vCPUs (Intel Xeon).", "BoltzTraP2, band interpolation and search for valleys (6 atoms, 11 bands, 669 irreducible k-points): 23 s on 4 vCPUs (Intel Xeon).", "Together these used 1.9 vCPU-hours."]}}